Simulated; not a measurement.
{"material": "A free film of antipolar orthorhombic (Pbca) Hf0.5Zr0.5O2 with (100) faces, 6 layers of cations thick, at its crystal's own lattice, with 2 × (O replaced by 2 F) on each face of the cell", "series": ["A free film of antipolar orthorhombic (Pbca) Hf0.5Zr0.5O2 with (100) faces, 6 layers of cations thick, at its crystal's own lattice, with both faces ended alike. What changes is the ending.", "A free film of Hf0.5Zr0.5O2 with faces that come from the fluorite cube's {100}, 6 layers of cations thick, at its crystal's own lattice, with 2 × (O replaced by 2 F) on each face of the cell. What changes is the phase and its face.", "A free film of a compound in the phase antipolar orthorhombic (Pbca) with (100) faces, 6 layers of cations thick, at its crystal's own lattice, with 2 × (O replaced by 2 F) on each face of the cell. What changes is the compound.", "A free film of antipolar orthorhombic (Pbca) Hf0.5Zr0.5O2 with (100) faces, 6 layers of cations thick, at its crystal's own lattice, with n × (O replaced by 2 F) on each face of the cell. What changes is the number n."], "method": "Plane-wave PAW DFT in VASP 6.6.1, with static nuclei and a 600 eV cutoff, on a neutral periodic film of Hf6Zr6O20F8 with 14 Å of vacuum and a dipole correction. It was cut from the crystal's r²SCAN+rVV10 structure (indexed on a cell of 10.023, 5.238 and 5.063 Å at 90.0°, 90.0° and 90.0°), with a face of 5.063 × 5.238 Å at 90.0°. Hf and Zr fill alternate planes, which cross the film. Energies are on a 2×2 k-mesh that is shifted off Γ. Levels are on a 2×2 one with Γ, which can miss a band's edge, and so are HSE06's energies, as differences from r²SCAN+rVV10's. One-shot HSE06 is HSE06's energy and levels on r²SCAN+rVV10's orbitals, without self-consistency. There is no vibrational energy, substrate or electrode. The learned potential PET-MAD, with an electrostatic term of ours, relaxed 772 arrangements of a face on 1 cut of the crystal, with the inside held, and then 24 whole films. It also relaxed 1 start made from the forms that like films take at another thickness or strain, in a smaller cell or in a like compound, or from its own with Hf and Zr exchanged. This film comes from such a start. With steps from PET-MAD, r²SCAN+rVV10 relaxed 2 structures, and this is the lowest that keeps the phase. The others ended +0.94 eV from it. No larger cell was searched, and no other phase unless this film or a like one fell into it. Every atom was free, with no symmetry. The other functionals' values are single points on that structure and on its crystal's. By our own marks, a film keeps its phase if at most a twentieth of its middle layers' bonds break, as few are new, and as vectors they lie within 0.35 Å of the crystal's on average. A bond that moves by over 1.2 Å counts as broken.", "known_errors": ["We have no measured energy for this sort of ending.", "The crystals' ionisation energies in HSE06, one-shot or self-consistent, against 9 from photoemission on oxides and GaN: 7% off on average (our mark is 10%), and 3 are too large in size; the changes between them are 71% off (mark 50%), and 24 of 27 go the right way. This missed our marks.", "A search with twice the effort, from another seed, found a lower form, by over 0.02 J/m², in 3 of 34 films with an ending or moved ions that keep their phase. The largest gain was 0.09 J/m², or 8% of their mean surface energy.", "The records give the forms so found, but a film with no such start may have missed as much.", "In PBEsol, Quantum ESPRESSO's energies for each area differ from VASP's by 1.1% on average, in 82 of our bare films.", "On average over the 306 of our bare Hf0.5Zr0.5O2 films that had both, one-shot HSE06 differs from self-consistent HSE06 by 0.2% in the energy for each area, +0.05 eV (+0.6%) in the ionisation energy and +0.13 eV (+2.4%) in the gap."], "doubts": ["Some of these results are doubtful; see the notes after them."], "thickness_at_the_crystal's_density_nm": 1.5, "r²SCAN+rVV10_phase": "Of the 44 bonds that its middle has as cut, it has broken 0, and it has made 0 new. As vectors they lie 0.01 Å from the crystal's. The coordination there is 6.9. So it keeps its phase.", "energies": {"about": "The film's energy over that of its crystal and the gases, for the area of its two faces, so it's their mean. The cell takes up 8 HF and gives off 4 H2O, as free molecules at 0 K.", "surface_energy_J_per_m2": {"r²SCAN+rVV10": -1.283, "r²SCAN": -1.435, "PBEsol": -1.183, "LDA": -1.337, "one-shot HSE06": -1.289, "HSE06": -1.293}, "the_compound's_usual_phase": "monoclinic (P2₁/c)", "the_film's_energy_over_that_phase's_crystal_and_the_gases_meV_per_cation": {"r²SCAN+rVV10": -332.4, "r²SCAN": -355.1, "PBEsol": -285.5, "LDA": -342.1, "one-shot HSE06": -301.0, "HSE06": -301.4}, "its_own_crystal's_part_of_that_meV_per_cation": {"r²SCAN+rVV10": 21.6, "r²SCAN": 40.9, "PBEsol": 40.9, "LDA": 26.8, "one-shot HSE06": 54.8, "HSE06": 55.4}, "coverage": "7.54 × (O replaced by 2 F) per nm²", "energy_of_the_change_from_the_bare_film_eV": {"for": "each (O replaced by 2 F)", "r²SCAN+rVV10": -2.911, "r²SCAN": -2.831, "PBEsol": -2.494, "LDA": -2.805, "one-shot HSE06": -2.597, "HSE06": -2.596, "methods_agree_on_the_sign": "yes"}}, "r²SCAN+rVV10_stress": {"about": "The film's stress beyond its crystal's, as the mean of its two faces. It's positive where a face would shrink, and x is along the cell's first axis.", "surface_stress_N_per_m": {"xx": 1.04, "yy": 0.17, "xy": 0.05}}, "levels_eV": {"the_top's_vacuum_over_the_bottom's": {"r²SCAN+rVV10": 0.0, "r²SCAN": 0.0, "PBEsol": 0.0, "LDA": 0.0, "HSE06": 0.0}, "about_the_edges": "Against the vacuum beside each face. The film's own edges are its last filled and first empty levels, wherever in the film they lie. The crystal's edges are those of the bulk, placed by the mean potential at the middle layers' cations, so they leave out surface states and confinement.", "the_film's_own_edges": {"r²SCAN+rVV10": {"top": {"ionisation_energy": 8.19, "electron_affinity": 3.66}, "bottom": {"ionisation_energy": 8.19, "electron_affinity": 3.66}, "gap": 4.54}, "one-shot HSE06": {"top": {"ionisation_energy": 8.96, "electron_affinity": 3.18}, "bottom": {"ionisation_energy": 8.96, "electron_affinity": 3.18}, "gap": 5.79}, "HSE06": {"top": {"ionisation_energy": 9.01, "electron_affinity": 3.31}, "bottom": {"ionisation_energy": 9.01, "electron_affinity": 3.31}, "gap": 5.69}}, "the_crystal's_edges": {"r²SCAN+rVV10": {"top": {"ionisation_energy": 8.24, "electron_affinity": 3.77}, "bottom": {"ionisation_energy": 8.24, "electron_affinity": 3.77}, "gap": 4.48}, "one-shot HSE06": {"top": {"ionisation_energy": 9.0, "electron_affinity": 3.3}, "bottom": {"ionisation_energy": 9.0, "electron_affinity": 3.3}, "gap": 5.71}, "HSE06": {"top": {"ionisation_energy": 9.05, "electron_affinity": 3.43}, "bottom": {"ionisation_energy": 9.05, "electron_affinity": 3.43}, "gap": 5.62}}, "change_in_the_crystal's_ionisation_energy_from_the_bare_film_as_the_faces'_mean": {"r²SCAN+rVV10": 0.4, "one-shot HSE06": 0.4, "HSE06": 0.46, "methods_agree_on_the_sign": "yes"}}, "r²SCAN+rVV10_structure": {"about": "Coordinations are Hoppe's effective ones, with their weighted bond lengths. An anion's charge is Bader's, with its hydrogens'. A face's anions are those down to 1.2 Å under its outer layer of cations.", "space_group_within_0.05_A": "Pc", "its_cut_leaves_two_like_faces": true, "the_crystal": {"coordination": 6.9, "bond_A": 2.141, "bader_charge_e": 2.67, "anions": ["8 O on 3 cations at 2.11 Å, -1.33 e", "8 O on 4 cations at 2.18 Å, -1.34 e"]}, "layers_of_cations_from_the_top": {"coordination": [6.9, 6.9, 6.9, 6.9, 6.9, 6.9], "bond_A": [2.1, 2.145, 2.143, 2.143, 2.145, 2.1], "bader_charge_e": [2.78, 2.68, 2.67, 2.67, 2.68, 2.78]}, "spacings_between_them_A": [2.699, 2.326, 2.703, 2.326, 2.699], "their_changes_from_the_crystal's_percent": [0.0, 0.6, 0.2, 0.6, 0.0], "each_face's_anions_and_any_foreign_ones_inside": {"top": ["4 F on 2 cations at 2.11 Å, -0.74 e", "2 O on 3 cations at 2.10 Å, -1.31 e"], "bottom": ["4 F on 2 cations at 2.11 Å, -0.74 e", "2 O on 3 cations at 2.10 Å, -1.31 e"]}, "cell_A": [[5.063, 0.0, 0.0], [0.0, 5.238, 0.0], [0.0, 0.0, 29.2]], "fractional_positions": {"F": "0.0305 0.7032 0.7601; 0.5273 0.7955 0.7601; 0.4791 0.2623 0.7446; 0.9827 0.2294 0.7446; 0.9829 0.7296 0.2554; 0.4794 0.7623 0.2554; 0.5273 0.2954 0.2399; 0.0305 0.2034 0.2399", "Hf": "0.2448 0.9617 0.7184; 0.2463 0.4637 0.6258; 0.2543 0.9626 0.5465; 0.2543 0.4626 0.4535; 0.2463 0.9637 0.3742; 0.2449 0.4617 0.2817", "Zr": "0.7443 0.5328 0.7183; 0.7466 0.0291 0.6261; 0.7539 0.5307 0.5461; 0.7539 0.0307 0.4539; 0.7467 0.5291 0.3739; 0.7444 0.0329 0.2817", "O": "0.8859 0.8657 0.6847; 0.3841 0.6351 0.6841; 0.3713 0.1279 0.6591; 0.8742 0.3741 0.6587; 0.0043 0.7568 0.5936; 0.5007 0.7360 0.5935; 0.9987 0.2349 0.5787; 0.4952 0.2587 0.5784; 0.6272 0.8768 0.5143; 0.1294 0.6270 0.5132; 0.1295 0.1270 0.4868; 0.6272 0.3768 0.4857; 0.4952 0.7587 0.4216; 0.9988 0.7349 0.4213; 0.5008 0.2360 0.4066; 0.0043 0.2568 0.4064; 0.8742 0.8742 0.3413; 0.3713 0.6279 0.3409; 0.3841 0.1350 0.3159; 0.8859 0.3657 0.3153"}}, "notes_on_the_results": {"doubts": ["It lies on another cut of the crystal than the one that breaks the fewest bonds, on which it ended higher or left its phase. Like films may lie on either cut, and a difference between them can be mainly due to that.", "The bare film that its change counts from lies on another cut of the crystal, so that change includes rearranging the film from one cut to the other.", "The bare film that its change counts from is only metastable, 0.36 J/m² over one that has left the phase, in r²SCAN+rVV10."]}, "run_times": ["a crystal's r²SCAN+rVV10 relaxation in VASP, with steps from PET-MAD, 2 runs (12 to 24 atoms): 255 to 776 s each on 16 vCPUs (AMD EPYC).", "a search of the faces with the learned potential PET-MAD, 5 runs (36 to 40 atoms): 137 to 242 s each on 16 vCPUs (AMD EPYC).", "a film's r²SCAN+rVV10 relaxation in VASP, with steps from PET-MAD, 6 runs (36 to 40 atoms): 353 to 788 s each on 16 vCPUs (AMD EPYC, Intel Xeon).", "relaxations with the learned potential PET-MAD, 8 runs (36 to 40 atoms): 24 to 100 s each on 8 vCPUs (AMD EPYC, Intel Xeon).", "a film's single points in VASP, in r²SCAN+rVV10, r²SCAN, PBEsol and the LDA, with Bader's charges by critic2, 2 runs (36 to 40 atoms): 477 to 619 s each on 16 vCPUs (AMD EPYC, Intel Xeon).", "a film's one-shot HSE06 single point in VASP, after one in r²SCAN+rVV10, 2 runs (36 to 40 atoms): 338 to 341 s each on 16 vCPUs (AMD EPYC, Intel Xeon).", "a film's HSE06 single point in VASP, after one in r²SCAN+rVV10, 2 runs (36 to 40 atoms): 1,711 to 3,668 s each on 32 vCPUs (Intel Xeon).", "a crystal's single points in VASP, in r²SCAN+rVV10, r²SCAN, PBEsol and the LDA, with Bader's charges by critic2 (24 atoms): 262 s on 8 vCPUs (Intel Xeon).", "a crystal's one-shot HSE06 single point in VASP, after one in r²SCAN+rVV10, 2 runs (24 atoms): 183 to 281 s each on 16 vCPUs (AMD EPYC, Intel Xeon).", "a crystal's HSE06 single point in VASP, after one in r²SCAN+rVV10, 3 runs (12 to 24 atoms): 929 to 4,930 s each on 32 vCPUs (AMD EPYC).", "a crystal's single points in VASP, in r²SCAN+rVV10, r²SCAN, PBEsol and the LDA, with Bader's charges by critic2, 2 runs (12 to 24 atoms): 322 to 505 s each on 16 vCPUs (AMD EPYC).", "a crystal's one-shot HSE06 single point in VASP, after one in r²SCAN+rVV10 (12 atoms): 210 s on 8 vCPUs (AMD EPYC).", "a molecule's r²SCAN+rVV10 relaxation in VASP, and its single points in the other functionals, 2 runs (2 to 3 atoms): 457 to 496 s each on 16 vCPUs (AMD EPYC)."]}